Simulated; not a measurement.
{"formula": "BaW2TeO9", "space_group": "P2_1", "property": "infrared spectrum", "method": {"name": "r²SCAN, from the harmonic vibrations at Γ and the Born charges", "program": "dft", "known_error": "In our tests of r²SCAN on 200 measured infrared and Raman lines of 41 crystals, half of the frequencies were within 1.6% and nine in ten within 7%, soft ones worst, but no intensity was compared with a measurement."}, "notes": ["By symmetry, the optical modes are 38A + 37B, seen in both Raman and infrared spectra.", "Only a few kinds of bond are examined in naming a mode's motion, so it may also stretch others.", "The lines are at their harmonic, transverse frequencies. Stability away from Γ wasn't calculated. Intensities are areas, averaged over directions and for a mole of the formula as it's written. A relative one has the largest as 100. Brackets give the direction of the field that is absorbed. Only the main shares of the kinetic energy are given.", "The values leave out spin–orbit coupling.", "The remaining notes are on the crystal's structure and ground state.", "A real form can lie above another if it is made at high pressure or temperature. DFT can also misrank two forms, as r²SCAN puts rutile above anatase, and hcp Co above bcc.", "In a wide-gap oxide of Ti, V, Nb, Ta, Mo or W, the gap in r²SCAN is typically 0 to 15% below the measured edge of absorption, by our tests."], "caution": "The crystal's structure or ground state is in some doubt; see the notes after the results.", "structure": {"cell": {"a": 5.518, "b": 7.471, "c": 8.914, "beta": 90.38}, "sites": [["Ba", "2a", 0.2339, 0, 0.4372], ["W", "2a", 0.2797, 0.5201, 0.2638], ["W", "2a", 0.2777, 0.6985, 0.8243], ["Te", "2a", 0.1231, 0.2588, 0.9134], ["O", "2a", 0.0117, 0.144, 0.7037], ["O", "2a", 0.0399, 0.4813, 0.8289], ["O", "2a", 0.0494, 0.3413, 0.1254], ["O", "2a", 0.2074, 0.6779, 0.0564], ["O", "2a", 0.2123, 0.7195, 0.6314], ["O", "2a", 0.2692, 0.3719, 0.416], ["O", "2a", 0.4668, 0.9047, 0.8562], ["O", "2a", 0.4826, 0.0463, 0.1712], ["O", "2a", 0.478, 0.6844, 0.3334]], "relaxed_in": "r²SCAN", "starting_structure": "a measured one from the Crystallography Open Database"}, "values": {"infrared_active_lines": 75, "strongest_line_cm-1": 585, "its_intensity_km_per_mol": 1144, "total_intensity_km_per_mol": 11572, "highest_polar_longitudinal_frequency_cm-1": 954, "lines": [{"frequency_cm-1": 44, "symmetry": "A (∥ b)", "relative_intensity": 0, "raman_active": true, "kinetic_energy": "Ba 49%, W 25%"}, {"frequency_cm-1": 49, "symmetry": "B (⊥ b)", "relative_intensity": 5, "raman_active": true, "kinetic_energy": "Ba 67%, O 16%"}, {"frequency_cm-1": 57, "symmetry": "A (∥ b)", "relative_intensity": 0, "raman_active": true, "kinetic_energy": "W 39%, Ba 36%, O 18%"}, {"frequency_cm-1": 62, "symmetry": "B (⊥ b)", "relative_intensity": 0, "raman_active": true, "kinetic_energy": "W 51%, Ba 29%"}, {"frequency_cm-1": 66, "symmetry": "B (⊥ b)", "relative_intensity": 5, "raman_active": true, "kinetic_energy": "W 37%, Te 26%, Ba 22%"}, {"frequency_cm-1": 71, "symmetry": "A (∥ b)", "relative_intensity": 0, "raman_active": true, "kinetic_energy": "Ba 63%, W 22%"}, {"frequency_cm-1": 77, "symmetry": "A (∥ b)", "relative_intensity": 0, "raman_active": true, "kinetic_energy": "Te 35%, O 31%, W 25%"}, {"frequency_cm-1": 88, "symmetry": "B (⊥ b)", "relative_intensity": 7, "raman_active": true, "kinetic_energy": "W 37%, O 27%, Ba 24%"}, {"frequency_cm-1": 91, "symmetry": "A (∥ b)", "relative_intensity": 0, "raman_active": true, "kinetic_energy": "Ba 41%, W 26%, Te 19%"}, {"frequency_cm-1": 95, "symmetry": "A (∥ b)", "relative_intensity": 5, "raman_active": true, "kinetic_energy": "Ba 39%, W 36%, O 24%"}, {"frequency_cm-1": 98, "symmetry": "B (⊥ b)", "relative_intensity": 7, "raman_active": true, "kinetic_energy": "Ba 54%, O 23%"}, {"frequency_cm-1": 99, "symmetry": "A (∥ b)", "relative_intensity": 1, "raman_active": true, "kinetic_energy": "W 30%, Ba 26%, O 26%"}, {"frequency_cm-1": 106, "symmetry": "B (⊥ b)", "relative_intensity": 6, "raman_active": true, "kinetic_energy": "O 32%, Ba 25%, W 24%"}, {"frequency_cm-1": 117, "symmetry": "B (⊥ b)", "relative_intensity": 0, "raman_active": true, "kinetic_energy": "W 48%, O 35%"}, {"frequency_cm-1": 121, "symmetry": "A (∥ b)", "relative_intensity": 0, "raman_active": true, "kinetic_energy": "W 69%, O 22%"}, {"frequency_cm-1": 131, "symmetry": "A (∥ b)", "relative_intensity": 5, "raman_active": true, "kinetic_energy": "W 57%, O 35%"}, {"frequency_cm-1": 140, "symmetry": "A (∥ b)", "relative_intensity": 1, "raman_active": true, "kinetic_energy": "O 53%, Te 33%"}, {"frequency_cm-1": 140, "symmetry": "B (⊥ b)", "relative_intensity": 4, "raman_active": true, "kinetic_energy": "W 37%, O 27%, Ba 23%"}, {"frequency_cm-1": 157, "symmetry": "B (⊥ b)", "relative_intensity": 2, "raman_active": true, "kinetic_energy": "O 75%"}, {"frequency_cm-1": 172, "symmetry": "B (⊥ b)", "relative_intensity": 3, "raman_active": true, "kinetic_energy": "O 49%, Te 25%, W 23%"}, {"frequency_cm-1": 176, "symmetry": "A (∥ b)", "relative_intensity": 23, "raman_active": true, "kinetic_energy": "O 65%, Te 23%"}, {"frequency_cm-1": 180, "symmetry": "A (∥ b)", "relative_intensity": 6, "raman_active": true, "kinetic_energy": "O 65%, Te 18%, W 15%"}, {"frequency_cm-1": 180, "symmetry": "B (⊥ b)", "relative_intensity": 0, "raman_active": true, "kinetic_energy": "O 66%, W 20%"}, {"frequency_cm-1": 191, "symmetry": "A (∥ b)", "relative_intensity": 4, "raman_active": true, "kinetic_energy": "O 61%, Te 28%"}, {"frequency_cm-1": 193, "symmetry": "B (⊥ b)", "relative_intensity": 6, "raman_active": true, "kinetic_energy": "O 42%, Te 33%, W 25%"}, {"frequency_cm-1": 194, "symmetry": "A (∥ b)", "relative_intensity": 48, "raman_active": true, "kinetic_energy": "O 67%, W 26%"}, {"frequency_cm-1": 210, "symmetry": "B (⊥ b)", "relative_intensity": 4, "raman_active": true, "kinetic_energy": "O 75%, W 17%"}, {"frequency_cm-1": 214, "symmetry": "A (∥ b)", "relative_intensity": 0, "raman_active": true, "kinetic_energy": "O 63%, W 20%, Te 15%"}, {"frequency_cm-1": 222, "symmetry": "B (⊥ b)", "relative_intensity": 3, "raman_active": true, "kinetic_energy": "O 74%, Te 15%"}, {"frequency_cm-1": 228, "symmetry": "A (∥ b)", "relative_intensity": 18, "raman_active": true, "kinetic_energy": "O 75%, W 18%"}, {"frequency_cm-1": 230, "symmetry": "B (⊥ b)", "relative_intensity": 8, "raman_active": true, "kinetic_energy": "O 75%, W 16%"}, {"frequency_cm-1": 247, "symmetry": "B (⊥ b)", "relative_intensity": 24, "raman_active": true, "kinetic_energy": "O 81%"}, {"frequency_cm-1": 251, "symmetry": "A (∥ b)", "relative_intensity": 0, "raman_active": true, "kinetic_energy": "O 86%"}, {"frequency_cm-1": 268, "symmetry": "B (⊥ b)", "relative_intensity": 39, "raman_active": true, "kinetic_energy": "O 78%, W 15%"}, {"frequency_cm-1": 272, "symmetry": "A (∥ b)", "relative_intensity": 30, "raman_active": true, "kinetic_energy": "O 89%"}, {"frequency_cm-1": 293, "symmetry": "B (⊥ b)", "relative_intensity": 5, "raman_active": true, "kinetic_energy": "O 82%, W 16%"}, {"frequency_cm-1": 295, "symmetry": "A (∥ b)", "relative_intensity": 0, "raman_active": true, "kinetic_energy": "O 75%, W 16%"}, {"frequency_cm-1": 321, "symmetry": "A (∥ b)", "relative_intensity": 9, "raman_active": true, "kinetic_energy": "O 91%"}, {"frequency_cm-1": 327, "symmetry": "A (∥ b)", "relative_intensity": 17, "raman_active": true, "kinetic_energy": "O 96%"}, {"frequency_cm-1": 341, "symmetry": "B (⊥ b)", "relative_intensity": 32, "raman_active": true, "kinetic_energy": "O 93%"}, {"frequency_cm-1": 353, "symmetry": "A (∥ b)", "relative_intensity": 0, "raman_active": true, "kinetic_energy": "O 94%"}, {"frequency_cm-1": 356, "symmetry": "B (⊥ b)", "relative_intensity": 2, "raman_active": true, "kinetic_energy": "O 90%"}, {"frequency_cm-1": 361, "symmetry": "B (⊥ b)", "relative_intensity": 16, "raman_active": true, "kinetic_energy": "O 90%"}, {"frequency_cm-1": 373, "symmetry": "A (∥ b)", "relative_intensity": 0, "raman_active": true, "kinetic_energy": "O 89%"}, {"frequency_cm-1": 385, "symmetry": "A (∥ b)", "relative_intensity": 0, "raman_active": true, "kinetic_energy": "O 96%"}, {"frequency_cm-1": 391, "symmetry": "B (⊥ b)", "relative_intensity": 10, "raman_active": true, "kinetic_energy": "O 93%"}, {"frequency_cm-1": 410, "symmetry": "B (⊥ b)", "relative_intensity": 4, "raman_active": true, "kinetic_energy": "O 97%"}, {"frequency_cm-1": 411, "symmetry": "A (∥ b)", "relative_intensity": 2, "raman_active": true, "kinetic_energy": "O 97%"}, {"frequency_cm-1": 421, "symmetry": "B (⊥ b)", "relative_intensity": 49, "raman_active": true, "kinetic_energy": "O 92%"}, {"frequency_cm-1": 428, "symmetry": "A (∥ b)", "relative_intensity": 7, "raman_active": true, "kinetic_energy": "O 94%"}, {"frequency_cm-1": 466, "symmetry": "B (⊥ b)", "relative_intensity": 16, "raman_active": true, "kinetic_energy": "O 93%"}, {"frequency_cm-1": 470, "symmetry": "B (⊥ b)", "relative_intensity": 12, "raman_active": true, "kinetic_energy": "O 95%"}, {"frequency_cm-1": 477, "symmetry": "A (∥ b)", "relative_intensity": 12, "raman_active": true, "kinetic_energy": "O 90%"}, {"frequency_cm-1": 484, "symmetry": "B (⊥ b)", "relative_intensity": 26, "raman_active": true, "kinetic_energy": "O 94%"}, {"frequency_cm-1": 500, "symmetry": "A (∥ b)", "relative_intensity": 6, "raman_active": true, "kinetic_energy": "O 96%"}, {"frequency_cm-1": 521, "symmetry": "A (∥ b)", "relative_intensity": 5, "raman_active": true, "kinetic_energy": "O 98%"}, {"frequency_cm-1": 550, "symmetry": "B (⊥ b)", "relative_intensity": 39, "raman_active": true, "kinetic_energy": "O 96%"}, {"frequency_cm-1": 585, "symmetry": "B (⊥ b)", "relative_intensity": 100, "raman_active": true, "kinetic_energy": "O 94%"}, {"frequency_cm-1": 608, "symmetry": "A (∥ b)", "relative_intensity": 54, "raman_active": true, "kinetic_energy": "O 94%"}, {"frequency_cm-1": 618, "symmetry": "B (⊥ b)", "relative_intensity": 15, "raman_active": true, "kinetic_energy": "O 96%"}, {"frequency_cm-1": 626, "symmetry": "A (∥ b)", "relative_intensity": 35, "raman_active": true, "kinetic_energy": "O 97%"}, {"frequency_cm-1": 643, "symmetry": "A (∥ b)", "relative_intensity": 20, "raman_active": true, "kinetic_energy": "O 97%"}, {"frequency_cm-1": 665, "symmetry": "B (⊥ b)", "relative_intensity": 30, "raman_active": true, "kinetic_energy": "O 96%"}, {"frequency_cm-1": 723, "symmetry": "A (∥ b)", "relative_intensity": 21, "raman_active": true, "kinetic_energy": "O 94%", "motion": "stretches W–O"}, {"frequency_cm-1": 723, "symmetry": "B (⊥ b)", "relative_intensity": 13, "raman_active": true, "kinetic_energy": "O 94%", "motion": "stretches W–O"}, {"frequency_cm-1": 747, "symmetry": "A (∥ b)", "relative_intensity": 0, "raman_active": true, "kinetic_energy": "O 94%", "motion": "stretches W–O"}, {"frequency_cm-1": 763, "symmetry": "B (⊥ b)", "relative_intensity": 7, "raman_active": true, "kinetic_energy": "O 93%", "motion": "stretches W–O"}, {"frequency_cm-1": 841, "symmetry": "A (∥ b)", "relative_intensity": 68, "raman_active": true, "kinetic_energy": "O 91%", "motion": "stretches W–O"}, {"frequency_cm-1": 859, "symmetry": "B (⊥ b)", "relative_intensity": 44, "raman_active": true, "kinetic_energy": "O 91%", "motion": "stretches W–O"}, {"frequency_cm-1": 875, "symmetry": "A (∥ b)", "relative_intensity": 1, "raman_active": true, "kinetic_energy": "O 91%", "motion": "stretches W–O"}, {"frequency_cm-1": 886, "symmetry": "B (⊥ b)", "relative_intensity": 21, "raman_active": true, "kinetic_energy": "O 91%", "motion": "stretches W–O"}, {"frequency_cm-1": 932, "symmetry": "B (⊥ b)", "relative_intensity": 22, "raman_active": true, "kinetic_energy": "O 96%", "motion": "stretches W–O"}, {"frequency_cm-1": 934, "symmetry": "A (∥ b)", "relative_intensity": 0, "raman_active": true, "kinetic_energy": "O 97%", "motion": "stretches W–O"}, {"frequency_cm-1": 939, "symmetry": "B (⊥ b)", "relative_intensity": 20, "raman_active": true, "kinetic_energy": "O 96%", "motion": "stretches W–O"}, {"frequency_cm-1": 951, "symmetry": "A (∥ b)", "relative_intensity": 2, "raman_active": true, "kinetic_energy": "O 95%", "motion": "stretches W–O"}]}, "ground_state": {"method": "r²SCAN", "program": "dft", "energy_above_hull_meV_per_atom": 8, "magnetic_order": "none"}, "notes_on_the_results": {"notes": ["The Born charges, as means over directions and each element's atoms, are 3.09 for Ba, 5.89 for W, 3.91 for Te and −2.09 for O. A line's dipole needn't follow from the mean Born charges, since their principal values run from 2.61 to 3.86 for Ba, from 4.22 to 7.72 for W, from 2.70 to 5.18 for Te and from −5.62 to −0.82 for O.", "The remaining notes are on the crystal's structure and ground state.", "The crystal lies 8 meV per atom above another structure of this formula, in space group Pnma."]}, "run_times": {"this_property": ["r²SCAN DFPT Γ-point phonons, permittivity and Born charges with their ground state (26 atoms, 24 k-points, further k-points of its own for the field's response): 88 s on 16 vCPUs (AMD EPYC)."]}}